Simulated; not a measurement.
{"formula": "MnAl6", "space_group": "Cmcm", "property": "dilute substitutional solute", "of": {"solute": "Ir"}, "method": {"name": "r²SCAN supercell, relaxed in a fixed cell and corrected for its strain", "program": "dft", "known_error": "In pure non-magnetic metals, plain r²SCAN missed 22 measured heats of solution by 0.13 eV on average and up to 0.5, 32 changes of volume by 0.6 Å³ and up to 3.8, with transition metals' the worst, and 18 bindings with a vacancy by 0.07 eV and up to 0.2, and all three heats at saturation were 0.3 to 0.7 eV too high; no compound was checked; no magnet was checked in this functional."}, "notes": ["One atom of Ir took the place of one of Mn or Al in an antiferromagnetic supercell of 56 atoms that repeats every 9.9 Å, and the atoms were relaxed in the fixed cell. Each of four unlike sites was calculated.", "An element's sites are numbered in the order in which the structure lists them.", "The remaining notes are on the crystal's structure and ground state.", "r²SCAN can give a metal moments that are too large, or that the real one lacks, and can choose the wrong order."], "structure": {"cell": {"a": 7.502, "b": 6.427, "c": 8.816}, "sites": [["Mn", "4c", 0, 0.0382, 0.25], ["Al", "8e", 0.1748, 0, 0], ["Al", "8f", 0, 0.3582, 0.1001], ["Al", "8g", 0.1834, 0.711, 0.25]], "relaxed_in": "r²SCAN", "starting_structure": "a calculated one from the Materials Project"}, "values": {"replaces": "Mn", "heat_of_solution_from_its_element_eV": -2.98, "chemical_potential_of_the_replaced_atom_for_that_heat_from_its_element_eV": -0.93, "heat_of_solution_at_saturation_eV": 0.04, "change_of_volume_Å3_per_solute_atom": -0.6}, "ground_state": {"method": "r²SCAN", "program": "dft", "energy_above_hull_meV_per_atom": 16, "magnetic_order": "antiferromagnetic"}, "notes_on_the_results": {"notes": ["Its heat of solution on Mn is −2.98 eV, counted from fcc Ir (space group Fm-3m), so dissolving it gives off heat. That is for the growth of the host that favours the solute most, with a chemical potential, counted from the element at 0 K, of −0.93 eV for Mn, in equilibrium with elemental Al and solid Mn₃Al₁₀ from the Materials Project. The heat would be −1.73 eV on Al2, −1.63 eV on Al1 and −0.45 eV on Al3, in the growth that favours each. At saturation the heat on Mn is 0.04 eV, with chemical potentials, counted from the elements at 0 K, of −3.02 eV for Ir and −0.93 eV for Mn, in equilibrium with elemental Al, solid Mn₃Al₁₀ from the Materials Project and solid Ir₂Al₉ from the Materials Project. The higher the heat at saturation, the less dissolves.", "With the Ir on Mn, relaxing moves the nearest atoms: 10 Al by 0.05 Å outwards on average. The Ir ends 0.02 Å off the site, and as nearest neighbours has 10 Al at 2.49 to 2.68 Å. By the cell's stress and the host's bulk modulus, each atom of Ir would shrink the crystal by 0.6 Å³, or 4% of a mean atom's volume. The Ir itself has next to no moment. The cell has a net moment of 0.58 μB.", "On Al2 the Ir would change the volume by +0.3 Å³, has next to no moment, and has 10 Al at 2.45 to 2.83 Å and 1 Mn at 2.64 Å. On Al1 it would change the volume by +0.7 Å³, has next to no moment, and has 9 Al at 2.56 to 2.78 Å and 2 Mn at 2.71 Å. On Al3 it would change the volume by +0.1 Å³, has a moment of 0.11 μB, and has 10 Al at 2.64 to 3.08 Å and 2 Mn at 2.72 Å.", "No site between the atoms was calculated. Each cell was relaxed again after the Ir had been pushed 0.3 Å off its place, so that no symmetry could hold it. That gained no more than 0.02 eV. A lower form may still have been missed. Zero-point motion and the entropy of vibrations are left out."]}, "run_times": {"this_property": ["Choice of a supercell: 2 s on 16 vCPUs (Intel Xeon).", "r²SCAN single point (14 atoms, 768 k-points, spin-polarised): 29 s on 16 vCPUs (AMD EPYC).", "r²SCAN single point, 14 runs (spin-polarised): from 30 s (14 atoms, 768 k-points) to 6.1 min (56 atoms, 192 k-points) on 16 vCPUs (AMD EPYC), summing to 22 min.", "r²SCAN relaxation in a fixed cell, 12 runs (56 atoms, 3×3×3 k-mesh, spin-polarised): from 40 s (4 steps) to 96 s (7 steps) on 16 vCPUs (AMD EPYC), summing to 14 min.", "Together these used 9.8 vCPU-hours.", "Its runs, timed or not, include those on the perfect crystal, but not any shared ones behind its elements' energies and its competing phases."]}}